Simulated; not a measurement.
{"formula": "Mg5GeBr12", "space_group": "C2/m", "property": "band gap", "method": {"name": "HSE06, without phonons or spin–orbit coupling, but for the values that name the coupling", "program": "dft"}, "notes": ["Whether the gap is direct is left open, since the calculated cell is nearly 3 copies of a smaller one, whose bands it folds together."], "values": {"band_gap_eV": 4.21, "gap_type": null, "least_direct_gap_eV": null, "band_gap_with_spin_orbit_eV": 4.19}, "structure": {"cell": {"a": 6.69, "b": 11.588, "c": 12.74, "beta": 100.08}, "sites": [["Mg", "2a", 0, 0, 0], ["Mg", "4g", 0, 0.3335, 0], ["Mg", "4h", 0, 0.1667, 0.5], ["Ge", "2d", 0, 0.5, 0.5], ["Br", "4i", 0.193, 0, 0.6227], ["Br", "4i", 0.3731, 0, 0.119], ["Br", "8j", 0.1273, 0.1666, 0.8817], ["Br", "8j", 0.2148, 0.3261, 0.6227]], "relaxed_in": "r²SCAN+rVV10", "starting_structure": "a calculated one from the Alexandria database"}, "ground_state": {"method": "r²SCAN+rVV10", "program": "dft", "energy_above_hull_meV_per_atom": 6, "band_gap_eV": 3.68, "magnetic_order": "none"}, "notes_on_the_results": {"notes": ["The gap with spin–orbit coupling is HSE06's, less the 0.02 eV that the coupling takes from the gap in r²SCAN on this structure."], "on_the_method": {"known_error": "In our tests on ten ionic halides to which it gave 4 to 6 eV, HSE06 was 1.1 to 2.6 eV narrower than the measured band gap."}}, "run_times": {"this_property": ["HSE06 single point with band energies (18 atoms, 12 k-points, bands at 6 k-points): 23 s on 16 vCPUs (Intel Xeon).", "r²SCAN single point (18 atoms, 24 k-points): 12 s on 4 vCPUs (Intel Xeon).", "r²SCAN single point (18 atoms, 105 k-points): 14 s on 16 vCPUs (Intel Xeon).", "r²SCAN single point with band energies, 2 runs (18 atoms, 24 k-points): 10 s (bands at 28 k-points) and 20 s (bands at 68 k-points) on 16 vCPUs (Intel Xeon).", "r²SCAN single point with band energies (18 atoms, 24 k-points, bands at 15 k-points): 17 s on 4 vCPUs (Intel Xeon).", "r²SCAN+SOC single point with band energies (18 atoms, 24 k-points, with a search for the band edges over many further k-points): 11 s on 16 vCPUs (AMD EPYC).", "Together these used 23 vCPU-minutes.", "Of these, the runs added for a study of the band edges with spin–orbit coupling (methods run: r²SCAN, r²SCAN+SOC) used 17 vCPU-minutes.", "A calculation may also rest on runs that weren't added for it."]}}